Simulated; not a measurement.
{"formula": "La3GeN", "space_group": "P4/mbm", "property": "electric field gradients and quadrupole couplings", "method": {"name": "r²SCAN+rVV10", "program": "dft", "known_error": "In our tests on 74 crystals, none a known magnet or with a U, 83 quadrupole couplings lay typically 10% from the measured ones, but small ones can be far off, and in four salts with nearly degenerate d orbitals Fe's Mössbauer splittings were mostly 1.6 to 3 times too large."}, "notes": ["The gradients are for atoms at rest. Vzz is the tensor's principal value of largest size. A coupling is the size of eQVzz/h, for the isotope's tabulated quadrupole moment Q (Stone, IAEA, INDC(NDS)-0833, 2021). A site's number counts its element's sites in the structure's order.", "The gradients are those of the magnetic state, whose order, uneven filling of the orbitals or slight distortion can give a site a gradient or an asymmetry that the structure's symmetry forbids. Where it makes a site's atoms differ, the largest is given. An NQR line leaves out the hyperfine field of that order, which would split it."], "caution": "Some of these results are doubtful; see the notes after them.", "structure": {"cell": {"a": 6.929, "c": 5.23}, "sites": [["La", "2a", 0, 0, 0], ["La", "4h", 0.1883, 0.6883, 0.5], ["Ge", "2d", 0, 0.5, 0], ["N", "2b", 0, 0, 0.5]], "relaxed_in": "r²SCAN+rVV10", "starting_structure": "a calculated one from the Open Quantum Materials Database"}, "values": {"sites": {"La1": {"Vzz_1e21_V_per_m2": -20.9, "asymmetry": 0.0, "isotope": "139La", "quadrupole_coupling_size_MHz": 104, "highest_NQR_line_MHz": 22.4}, "La2": {"Vzz_1e21_V_per_m2": -27.5, "asymmetry": 0.25, "isotope": "139La", "quadrupole_coupling_size_MHz": 137, "highest_NQR_line_MHz": 29.1}, "Ge": {"Vzz_1e21_V_per_m2": 6.94, "asymmetry": 0.14, "isotope": "73Ge", "quadrupole_coupling_size_MHz": 32.9, "highest_NQR_line_MHz": 5.48}, "N": {"Vzz_1e21_V_per_m2": 0.88, "asymmetry": 0.0, "Vzz_axis": "along c (towards a neighbouring La)", "isotope": "14N", "quadrupole_coupling_size_MHz": 0.437, "highest_NQR_line_MHz": 0.328}}}, "ground_state": {"method": "r²SCAN+rVV10", "program": "dft", "energy_above_hull_meV_per_atom": 25, "magnetic_order": "ferromagnetic", "kind_of_order_is_decided_in_this_method": false}, "notes_on_the_results": {"notes": ["By Löwdin's projections, N's p orbital along the axis of Vzz holds 1.36 electrons, and the two across it 1.37 each on average. These counts move charge from anions to cations, so they compare only between sites with like neighbours, and to about 0.03 electron. In our tests an imbalance of under 0.2 electron followed the gradient poorly.", "At La1, La2 and Ge, a coarser mesh of k-points may change the gradient by up to a quarter, or by 0.04 × 10²¹ V/m² where it is small.", "The remaining notes are on the crystal's structure and ground state.", "An estimate puts this formula's other structure higher. It rests on a stored DFT result in the DFT code's r²SCAN, shifted by a fit to the scale of the DFT code's r²SCAN+rVV10. Only the shift depends on a structure that a learned potential relaxed.", "The magnetic order is undecided, since the lowest states are too close to rank with confidence. DFT often gives a metal weak moments that the real one lacks, so this one's may not be real."]}, "run_times": {"this_property": ["r²SCAN+rVV10 single point with electric field gradients, 2 runs (10 atoms, spin-polarised): 49 s (1,568 k-points) and 50 s (768 k-points) on 16 vCPUs (AMD EPYC).", "r²SCAN+rVV10 single point, 2 runs (10 atoms, 350 k-points, spin-polarised): 33 to 62 s each on 16 vCPUs (AMD EPYC).", "Together these used 52 vCPU-minutes."]}}